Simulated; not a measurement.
{"formula": "GdRu2B2", "space_group": "Fddd", "property": "plasma frequency and Fermi velocity", "method": {"name": "r²SCAN", "program": "The DFT code and BoltzTraP2 26.3.1", "known_error": "In our tests on 28 metals, its plasma frequencies missed the measured ones by 13% in the median and were mostly too high, most of all in the magnets Fe and FeSn, at 1.7 and 2.6 times the measured."}, "notes": ["BoltzTraP2 interpolated the bands from 254 irreducible k-points. The sums over the Fermi surface are at 300 K, without spin–orbit coupling. The plasma frequency is Drude's, unscreened. All electrons are taken to have one mean free path λ, which isn't calculated. Correlations that make electrons heavier are left out.", "These are the figures of the magnetic order that is given, and can change much with that order.", "The remaining notes are on the crystal's structure and ground state.", "r²SCAN can choose the wrong magnetic order in a metal."], "caution": "The crystal's structure or ground state is in some doubt; see the notes after the results.", "structure": {"origin_choice": 2, "cell": {"a": 6.58, "b": 8.953, "c": 9.785}, "sites": [["Gd", "8a", 0.125, 0.125, 0.125], ["Ru", "16g", 0.125, 0.125, 0.487], ["B", "16f", 0.125, 0.4382, 0.125]], "relaxed_in": "r²SCAN", "starting_structure": "a calculated one from the Materials Project"}, "values": {"plasma_frequency_eV": 2.89, "rms_fermi_velocity_1e5_m_per_s": 3.92, "resistivity_times_mean_free_path_1e-16_ohm_m2": 25.1, "lowest_plasma_frequency_eV": 1.85, "highest_plasma_frequency_eV": 3.47, "resistivity_times_mean_free_path_along_best_axis_1e-16_ohm_m2": 18.5, "resistivity_times_mean_free_path_along_worst_axis_1e-16_ohm_m2": 48.3, "spin_polarisation_of_current_percent": -8}, "ground_state": {"method": "r²SCAN", "program": "dft", "energy_above_hull_meV_per_atom": 0, "magnetic_order": "ferromagnetic", "kind_of_order_is_decided_in_this_method": false}, "notes_on_the_results": {"notes": ["The plasma frequency is 3.47 eV along b, 3.11 along c and 1.85 along a, with a root mean square of 2.89.", "The resistivity times λ is 18.5 × 10⁻¹⁶ Ω m² along b, 22.4 along c and 48.3 along a, with a harmonic mean of 25.1.", "The mean plasma frequency is 1.96 eV for the majority spin and 2.13 eV for the minority spin, which add in squares. In these sums the two spins have 0.17 and 0.13 states per eV and atom, with root-mean-square velocities of 3.56 and 4.33 × 10⁵ m/s. With one relaxation time, the current's spin polarisation is 8%, in favour of the minority spin.", "The remaining notes are on the crystal's structure and ground state.", "The magnetic order is undecided, since the lowest states are too close to rank with confidence."]}, "run_times": {"this_property": ["r²SCAN single point with band energies, 3 runs (10 atoms, 720 k-points, spin-polarised): from 21 s (bands at 106 k-points) to 33 s (bands at 320 k-points) on 16 vCPUs (AMD EPYC), summing to 81 s.", "BoltzTraP2, band interpolation and Boltzmann transport, 2 runs (10 atoms): 6 s (14 bands, 254 irreducible k-points) and 7 s (13 bands, 106 irreducible k-points) on 4 vCPUs (AMD EPYC).", "Together these used 22 vCPU-minutes."]}}